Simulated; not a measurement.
{"title": "Co-reactant's ligand exchange, on hydroxylated monoclinic ZrO₂(001), with 7.5 bridging OH per nm²: first Ta(NMe₂)₅ binds at O–H and loses NMe₂ as HNMe₂; and in this step H₂O replaces the grafted group's NMe₂ with OH, releasing HNMe₂", "sort": "co-reactant's ligand exchange", "process": "Steps of this sort occur in a co-reactant's half-cycle of atomic layer deposition. These molecules and this surface are one of many combinations that were calculated for comparison, and need not be a working process.", "equation": "O–Ta(NMe₂)₄* + H₂O → O–Ta(NMe₂)₃(OH)* + HNMe₂", "notation": "A star marks what is bound to the surface. The atoms before a grafted atom count the surface's hydrogens that its ligands have taken, and it may be bonded to more. NMe₂ is dimethylamido.", "surface": "hydroxylated monoclinic ZrO₂(001), with 7.5 bridging OH per nm², carrying the product of O–H* + Ta(NMe₂)₅ → O–Ta(NMe₂)₄* + HNMe₂. Its Ta atom is bonded to two O of the face's own", "molecules": ["Ta(NMe₂)₅, pentakis(dimethylamido)tantalum (PDMAT)", "H₂O, water", "HNMe₂, dimethylamine"], "series": [{"series": "on several surfaces: first Ta(NMe₂)₅ binds at X–H and loses NMe₂ as HNMe₂; and in this step H₂O replaces the grafted group's NMe₂ with OH, releasing HNMe₂", "what_changes": "the surface", "here": "hydroxylated monoclinic ZrO₂(001), with 7.5 bridging OH per nm²"}, {"series": "on hydroxylated monoclinic ZrO₂(001), with 7.5 bridging OH per nm²: first TaL₅ binds at O–H and loses L as HL; and in this step H₂O replaces the grafted group's L with OH, releasing HL", "what_changes": "the ligand L", "here": "NMe₂"}], "method": {"slab": "The slab was cut from the bulk crystal, with 4 trilayers, of which the lowest is held. Water was split on it, at places that were sought with the learned potential PET-MAD and ranked in r²SCAN+rVV10. Its back has the same ending, which is held too. The cell has r²SCAN+rVV10's own lattice constants. For this record DFT relaxed all but the 36 held atoms of the slab's 156 (TaZr₃₂C₈H₃₉N₄O₇₂), in a periodic cell of 10.26 by 10.46 Å at 90° (1.07 nm²) that is 30 Å high. Any DFT that went into making the slab beforehand, as for its lattice constants, was done in our DFT code, another plane-wave PAW code.", "dft": "Plane-wave PAW DFT in VASP 6.6.1, with a cutoff of 500 eV, the Γ point alone, Gaussian smearing of 0.01 eV and a dipole correction. Each gas is one molecule in a box, at the same cutoff. The PAW datasets are VASP's C_GW_new, H_GW, N_GW_new, O_GW_new, Ta_sv_GW and Zr_sv_GW, whose projectors are applied in real space on slabs. Structures were converged on r²SCAN+rVV10's own forces, to 0.03 eV/Å unless a doubt says otherwise, by our optimiser, in which a learned potential only chooses the next point. Each energy is then a single point from a fresh start, with its total moment held at a whole number. Where a closed shell on a slab had orbitals that polarise easily, or a narrow gap, a start with opposed moments was tried too, and a triplet if that won, if the gap was narrow or, in r²SCAN+rVV10, if one atom had filled and empty levels close together. A molecule with a small gap was tried at other total moments. Other methods began from r²SCAN+rVV10's moments, and on a slab kept an open shell's total. The lowest state is given, and that search can miss a lower one. The values in HSE06-D3(BJ), rev-vdW-DF2 and RPBE are such single points on r²SCAN+rVV10's structures, and not those methods' own minima or saddles. RPBE has no dispersion term, so can put a state that dispersion binds, as it does a large adsorbed molecule, far too high. Short launches in RPBE start each run, seed its spins, and print the charges of r²SCAN+rVV10's orbitals, which they then hold still. Their energies and forces, of which VASP can warn, aren't used.", "search": "Paths were searched with the potential PET-MAD (PET-MAD-S 1.6, learned from r²SCAN without spin), with D3(BJ) added. From 10 choices of reacting atoms it relaxed 208 poses with the bonds half made, tried to climb from 32 of them to saddles, and drove the bonds from 20 other starts, and found 6 paths, repeats included. The choices were of these sorts: at the grafted Ta, with the molecule's hydrogen going straight to the NMe₂; at the grafted Ta, with the molecule's proton passed on by an OH bonded to two Zr. A second learned potential made 160 further searches for saddles and relaxed 200 poses of the adsorbed gas. 4 of the lowest paths were then tried in DFT. The record gives one that runs downhill from the gas if there is one, and otherwise the lowest, preferring those without side reactions. Each saddle has a negative curvature in DFT, and was followed down on both sides. A lower path, or another reaction altogether, may exist. Any barrier between the gas and the path's start wasn't searched for in DFT.", "zero_point_terms": "They are harmonic, from the vibrations of 17 atoms at and around the reacting bonds, with all the others held. Each is for r²SCAN+rVV10's own states, and needn't suit a method whose value is between others. DFT's are from central differences of 0.03 Å, which soften the turning of an X–H, so that a free H₂'s or HF's reads up to about 200i cm⁻¹. "}, "known_errors": ["This sort of step missed our check against measurements. Against 4 measured apparent activation energies, of silanes with silica's OH and of water with Al–CH₃, with zero-point terms added, r²SCAN+rVV10 was off by 0.27 eV on average (31% of their mean size), and too low in 2. On the same structures the error was 0.26 eV (30%) in HSE06-D3(BJ), 0.28 eV (33%) in rev-vdW-DF2, 0.48 eV (56%) in RPBE. Of 5 differences over 0.3 eV between those cases, r²SCAN+rVV10 had the right sign in 3, and was off by 0.45 eV (55%) on average. One reference was measured in supercritical CO₂, and one is our slope through two measured rates. No barrier of a metal precursor, or on a nitride, was checked. As a rough test of energies, one molecule's ligand exchanges in r²SCAN+rVV10 released this share of a whole cycle's measured heat, which includes the film's condensation: 72% for Al₂O₃. These checks, and any counts of repeated searches, are from calculations in our DFT code, another code. On our DFT code's structures for 81 cases, VASP's barriers and energies differed from that code's by a mean 0.016 eV in r²SCAN+rVV10 (1.4% of their mean size), by 0.009 eV or less in HSE06-D3(BJ) and RPBE (under 1%), and by 0.031 eV in rev-vdW-DF2 (3%). In the 38 quickest of 64 cases that were repeated whole, r²SCAN+rVV10's values differed by a median 0.013 eV (1%). But three of those searches ended with another path or site, and had values up to fourfold, or 1.5 eV, apart.", "In 97 random steps of this kind, searched with one potential, a second search with twice the tries found a path more than 0.1 eV lower, or one with no barrier, in 16, where barriers averaged 0.9 eV. Three slower ones hadn't ended, and neither search can find a mechanism that wasn't among its routes.", "In our DFT code, a finer k-mesh moved barriers and reaction energies by under 0.01 eV on average (under 1%), and by 0.17 eV at most.", "Energies are electronic ones, extrapolated to no smearing, with no zero-point, thermal or entropy terms and no spin–orbit coupling. They hold for this slab and coverage, and the slab's size wasn't varied for this case."], "doubts": ["Some of these results are doubtful; see the notes after them."], "reacting_bonds": {"site_and_mechanism": "at the grafted Ta, with the molecule's proton passed on by an OH bonded to two Zr", "bonds_to_form": ["Ta120–O157", "H158–O101", "H109–N140"], "bonds_to_break": ["O157–H158", "O101–H109"], "bonds_free_to_break_or_stay": ["Zr95–N140", "Ta120–N140"]}, "outcome": "One saddle was found on the path.", "values": [{"quantity": "barrier, for a later part of the step", "definition": "The energy of the saddle less that of the adsorbed complex. The path itself starts 0.85 eV above the latter, and no barrier between those two was calculated.", "eV": {"r²SCAN+rVV10": 0.89, "HSE06-D3(BJ)": 0.97, "rev-vdW-DF2": 0.78, "RPBE": 0.57}, "agreement": "The slab's 3 methods with dispersion span 0.19 eV, or 21% of r²SCAN+rVV10's value.", "zero_point_term_to_add_eV": {"r²SCAN+rVV10": -0.04}}, {"quantity": "saddle's energy from the gas, for a later part of the step", "definition": "The energy of the saddle less that of the reactants apart. It's negative where the saddle lies below the gas's level.", "eV": {"r²SCAN+rVV10": 0.13, "HSE06-D3(BJ)": 0.34, "rev-vdW-DF2": 0.15, "RPBE": 0.57}, "agreement": "The slab's 3 methods with dispersion agree on the sign, and span 0.21 eV, or 162% of r²SCAN+rVV10's value. RPBE, without dispersion, has the same sign as r²SCAN+rVV10.", "zero_point_term_to_add_eV": {"r²SCAN+rVV10": 0.07}}, {"quantity": "reverse barrier, for a part of the step", "definition": "The energy of the saddle less that of the path's end.", "eV": null, "withheld_because": ["The path's end lies far above the products apart, with the same bonds, so it's a strained form, and not the product at rest."]}, {"quantity": "adsorption energy", "definition": "The energy of the adsorbed complex less that of the reactants apart. It's negative where the gas binds, before it reacts. Only places near the reacting sites were searched.", "eV": {"r²SCAN+rVV10": -0.76, "HSE06-D3(BJ)": -0.64, "rev-vdW-DF2": -0.63, "RPBE": 0.0}, "agreement": "The slab's 3 methods with dispersion agree on the sign, and span 0.13 eV, or 17% of r²SCAN+rVV10's value.", "zero_point_term_to_add_eV": {"r²SCAN+rVV10": 0.11}}, {"quantity": "reaction energy", "definition": "The energy of the products apart less that of the reactants apart. It's negative where the step releases energy. The surface after was relaxed from this path's end, and may not be in its lowest form.", "eV": {"r²SCAN+rVV10": -0.65, "HSE06-D3(BJ)": -0.68, "rev-vdW-DF2": -0.69, "RPBE": -1.85}, "agreement": "The slab's 3 methods with dispersion agree on the sign, and span 0.04 eV, or 6% of r²SCAN+rVV10's value. RPBE, without dispersion, has the same sign as r²SCAN+rVV10.", "zero_point_term_to_add_eV": {"r²SCAN+rVV10": 0.02}}, {"quantity": "reaction energy to the lowest product found", "definition": "The same equation's energy, to the lowest product of a separate search over sites and conformers, which a learned potential proposed and DFT relaxed. No path to that product was calculated. This case's series take this value. Its route or site, before it relaxed: at the grafted Ta, with the molecule's hydrogen going straight to the NMe₂. In it Zr99 is bonded to O107, O89, O88, O103, O116, O83 and O157; Ta120 is bonded to O115, N149, N131, O157, O107 and N140; O157 is bonded to H159, Ta120 and Zr99.", "eV": {"r²SCAN+rVV10": -1.41, "HSE06-D3(BJ)": -1.39, "rev-vdW-DF2": -1.39, "RPBE": -2.28}, "agreement": "The slab's 3 methods with dispersion agree on the sign, and span 0.02 eV, or 1% of r²SCAN+rVV10's value. RPBE, without dispersion, has the same sign as r²SCAN+rVV10."}, {"quantity": "reaction energy before anything leaves", "definition": "The energy of the path's end less that of the reactants apart.", "eV": null, "withheld_because": ["The path's end lies far above the products apart, with the same bonds, so it's a strained form, and not the product at rest."]}, {"quantity": "desorption energy of what leaves", "definition": "The energy of the products apart less that of the path's end. It includes the surface's relaxation afterwards, and no barrier to it was searched for.", "eV": null, "withheld_because": ["The path's end lies far above the products apart, with the same bonds, so it's a strained form, and not the product at rest."]}], "notes": ["No rate is given, since the barrier or the vibrations that were calculated don't support one.", "HSE06-D3(BJ)'s exact exchange is on VASP's coarser grid (PRECFOCK = Fast). "], "states": {"about": "All of these are r²SCAN+rVV10's, unless a key names another method. An atom's number is its place in the cell, and a bonded neighbour is any atom within about 1.3 times the sum of the covalent radii, which at a saddle can be a mere contact. Energies count from the surface before the step, with any arriving gas far away. An imaginary wavenumber is from DFT's curvature along a direction that the optimiser's model gave, so its size is roughly a lower limit. Stiff vibrations are the harmonic ones above 1300 cm⁻¹, of the atoms around the reacting bonds alone. A slab's gap and edges are those of the whole thin slab at its k-points, surface states and underside included, so they aren't the material's own. Where a molecule has no bound empty level, its LUMO is a state of its box. The dipole is the whole cell's, and is positive where its positive end is on top. Bader's charges are from VASP's smooth valence density, in basins that critic2 found, and in tests lay up to 0.23 e from those of our DFT code (about 6% of Si's, and 10% of H's). ", "in_order": [{"state": "the surface before the step", "is": "a minimum", "lengths_Å": {"H109–N140": 3.08, "O101–H109": 1.0, "Zr95–N140": 2.66, "Ta120–N140": 2.15}, "bonded_neighbours_Å": {"Zr95": "O92 2.04, O107 2.13, O101 2.13, O115 2.22, O77 2.25, O87 2.27, O83 2.35, N140 2.66", "O101": "H109 1.00, Zr98 2.12, Zr95 2.13", "H109": "O101 1.00", "Ta120": "O115 2.01, O107 2.12, N131 2.03, N149 2.03, N140 2.15, N122 2.16, C123 2.79", "N140": "C139 1.46, C141 1.47, Ta120 2.15, Zr95 2.66"}, "bader_charges_e": {"Zr95": 2.66, "O101": -1.36, "H109": 0.66, "Ta120": 2.71, "N140": -1.24}, "gap_eV": {"r²SCAN+rVV10": 2.65, "HSE06-D3(BJ)": 3.59}, "band_edges_from_the_vacuum_eV": {"r²SCAN+rVV10": {"highest_filled": -4.69, "lowest_empty": -2.04}, "HSE06-D3(BJ)": {"highest_filled": -5.26, "lowest_empty": -1.68}}, "dipole_e_Å": 0.4}, {"state": "the arriving gas", "is": "a molecule of H₂O", "lengths_Å": {"O157–H158": 0.96}, "stiff_vibrations_per_cm": [1629, 3778, 3882], "bonded_neighbours_Å": {"O157": "H158 0.96, H159 0.96", "H158": "O157 0.96"}, "bader_charges_e": {"O157": -1.25, "H158": 0.62}, "homo_lumo_gap_eV": {"r²SCAN+rVV10": 7.19, "HSE06-D3(BJ)": 7.95}}, {"state": "the adsorbed complex", "is": "a minimum off the path, the lowest that was found with the gas whole, which may lie at another site", "energy_eV": -0.76, "lengths_Å": {"O157–H158": 0.96, "O157–Zr98": 2.49, "H159–O106": 2.02}, "bonded_neighbours_Å": {"Zr98": "O108 1.99, O91 2.08, O85 2.14, O101 2.15, O113 2.18, O82 2.19, O157 2.49", "O106": "Zr100 2.04, Zr96 2.08", "O157": "H158 0.96, H159 0.98, Zr98 2.49", "H158": "O157 0.96", "H159": "O157 0.98"}, "bader_charges_e": {"Zr98": 2.65, "O106": -1.29, "O157": -1.32, "H158": 0.66, "H159": 0.67, "sum over the atoms from the gas": 0.01}, "gap_eV": {"r²SCAN+rVV10": 2.61, "HSE06-D3(BJ)": 3.54}, "dipole_e_Å": 0.51, "other_bonds_since_the_reactants": "Zr98–O157 formed"}, {"state": "the path's start", "is": "a minimum", "energy_eV": 0.09, "lengths_Å": {"Ta120–O157": 2.34, "H158–O101": 1.58, "H109–N140": 1.02, "O157–H158": 1.02, "O101–H109": 2.2, "Zr95–N140": 3.68, "Ta120–N140": 2.68}}, {"state": "the saddle", "is": "a saddle", "energy_eV": 0.13, "lengths_Å": {"Ta120–O157": 2.17, "H158–O101": 1.26, "H109–N140": 1.02, "O157–H158": 1.17, "O101–H109": 2.38, "Zr95–N140": 3.79, "Ta120–N140": 2.67}, "angles_deg": {"H158–O157–Ta120": 103, "N140–Ta120–O157": 64, "O157–H158–O101": 172, "H109–O101–H158": 70, "O101–H109–N140": 130, "Zr95–N140–H109": 38, "Ta120–N140–H109": 96}, "imaginary_wavenumber_per_cm": 398, "bonded_neighbours_Å": {"Zr95": "O92 2.07, O101 2.08, O77 2.13, O115 2.19, O87 2.20, O107 2.20, O83 2.26", "O101": "H158 1.26, Zr95 2.08, Zr98 2.12", "H109": "N140 1.02", "Ta120": "N149 2.03, N131 2.04, N122 2.26, N140 2.67, O107 2.07, O115 2.08, O157 2.17", "N140": "H109 1.02, C139 1.47, C141 1.48, Ta120 2.67", "O157": "H159 0.97, H158 1.17, Ta120 2.17", "H158": "O157 1.17, O101 1.26"}, "bader_charges_e": {"Zr95": 2.64, "O101": -1.33, "H109": 0.43, "Ta120": 2.77, "N140": -1.17, "O157": -1.28, "H158": 0.64}, "gap_eV": {"r²SCAN+rVV10": 2.76, "HSE06-D3(BJ)": 3.69}, "dipole_e_Å": 0.58}, {"state": "the path's end", "is": "a minimum", "energy_eV": -0.02, "lengths_Å": {"Ta120–O157": 2.01, "H158–O101": 1.0, "H109–N140": 1.02, "O157–H158": 1.65, "O101–H109": 2.58, "Zr95–N140": 3.83, "Ta120–N140": 2.67}, "bonded_neighbours_Å": {"Zr95": "O92 2.07, O77 2.14, O115 2.14, O101 2.15, O107 2.19, O87 2.19, O83 2.20", "O101": "H158 1.00, Zr95 2.15, Zr98 2.16", "H109": "N140 1.02", "Ta120": "O157 2.01, O107 2.10, O115 2.14, N149 2.02, N131 2.05, N122 2.32, N140 2.67", "N140": "H109 1.02, C139 1.47, C141 1.47, Ta120 2.67", "O157": "H159 0.96, Ta120 2.01", "H158": "O101 1.00"}, "bader_charges_e": {"Zr95": 2.65, "O101": -1.38, "H109": 0.42, "Ta120": 2.78, "N140": -1.15, "O157": -1.24, "H158": 0.67}, "gap_eV": {"r²SCAN+rVV10": 2.53, "HSE06-D3(BJ)": 3.47}, "dipole_e_Å": 0.49}, {"state": "the surface after the step", "is": "a minimum", "lengths_Å": {"Ta120–O157": 2.06, "H158–O101": 1.01, "O157–H158": 1.54}, "stiff_vibrations_per_cm": [2865, 3800], "bonded_neighbours_Å": {"Zr95": "O92 2.05, O101 2.13, O107 2.14, O77 2.14, O87 2.18, O115 2.23, O83 2.24", "O101": "H158 1.01, Zr98 2.12, Zr95 2.13", "Ta120": "O115 1.98, O157 2.06, O107 2.09, N131 2.00, N149 2.03, N122 2.18", "O157": "H159 0.96, Ta120 2.06", "H158": "O101 1.01"}, "bader_charges_e": {"Zr95": 2.67, "O101": -1.37, "Ta120": 2.79, "O157": -1.28, "H158": 0.69}, "gap_eV": {"r²SCAN+rVV10": 2.88, "HSE06-D3(BJ)": 3.84}, "band_edges_from_the_vacuum_eV": {"r²SCAN+rVV10": {"highest_filled": -4.98, "lowest_empty": -2.1}, "HSE06-D3(BJ)": {"highest_filled": -5.57, "lowest_empty": -1.73}}, "dipole_e_Å": 0.42}, {"state": "the leaving gas", "is": "a molecule of C₂H₇N", "lengths_Å": {"H109–N140": 1.01}, "bonded_neighbours_Å": {"H109": "N140 1.01", "N140": "H109 1.01, C141 1.45, C139 1.45"}, "bader_charges_e": {"H109": 0.39, "N140": -1.14}, "homo_lumo_gap_eV": {"r²SCAN+rVV10": 5.13, "HSE06-D3(BJ)": 5.61}}]}, "structures": {"about": "Positions in Å of the reacting groups and the atoms that hold them, with the vacuum along +z. The slab is periodic in its plane, so two bonded atoms may be printed a cell apart. The minima and saddles are r²SCAN+rVV10's.", "the path's start": "Zr95 6.73 8.15 15.53; Zr98 3.87 10.64 15.85; O101 5.53 9.52 16.43; O107 7.20 6.61 17.04; H109 4.92 7.92 17.82; O115 8.22 8.92 17.01; Ta120 7.77 7.82 18.64; N122 9.53 6.54 18.26; N131 8.93 8.95 19.88; C139 4.65 6.32 19.06; N140 5.10 7.69 18.80; C141 4.30 8.60 19.64; H142 4.72 6.12 20.13; H143 5.29 5.60 18.54; H144 3.61 6.17 18.75; H145 4.67 8.56 20.66; H146 4.37 9.63 19.29; H147 3.24 8.30 19.64; N149 7.31 6.62 20.23; O157 6.60 9.84 18.76; H158 6.11 9.80 17.87; H159 7.21 10.58 18.58", "the saddle": "Zr95 6.76 8.13 15.51; Zr98 3.86 10.65 15.86; O101 5.53 9.51 16.47; O107 7.17 6.59 17.04; H109 4.83 7.70 17.84; O115 8.21 8.88 16.96; Ta120 7.68 7.79 18.65; N122 9.52 6.56 18.23; N131 8.84 8.94 19.88; C139 4.61 6.12 19.10; N140 5.03 7.50 18.82; C141 4.21 8.40 19.66; H142 4.70 5.94 20.18; H143 5.25 5.41 18.59; H144 3.57 5.95 18.81; H145 4.52 8.30 20.69; H146 4.34 9.44 19.35; H147 3.14 8.14 19.59; N149 7.31 6.54 20.21; O157 6.51 9.62 18.69; H158 6.00 9.64 17.63; H159 7.07 10.41 18.61", "the path's end": "Zr95 6.80 8.09 15.50; Zr98 3.80 10.70 15.84; O101 5.53 9.54 16.45; O107 7.18 6.58 17.04; H109 4.79 7.48 17.82; O115 8.17 8.88 16.95; Ta120 7.65 7.76 18.70; N122 9.54 6.51 18.21; N131 8.91 8.88 19.87; C139 4.64 5.95 19.14; N140 5.02 7.34 18.81; C141 4.18 8.24 19.62; H142 4.73 5.82 20.22; H143 5.31 5.24 18.66; H144 3.61 5.74 18.85; H145 4.49 8.15 20.66; H146 4.32 9.27 19.31; H147 3.12 7.97 19.54; N149 7.34 6.54 20.28; O157 6.54 9.43 18.88; H158 5.90 9.67 17.38; H159 7.04 10.25 18.95"}, "notes_on_the_results": {"doubts": ["The path's start lies 0.85 eV above the adsorbed complex. No path up to it was converged, so a higher saddle may lie there. Or a much easier way may start from that complex.", "At the path's start O101–H109 parted already. No saddle was located for that, and one may lie higher.", "In the adsorbed complex, from which the barrier counts, the gas is bonded to Zr98 and not to the reacting site. It binds there by 0.76 eV in r²SCAN+rVV10, so much of that value may be its release, and not the reaction's own barrier."]}, "run_times": ["search for the lowest product with the learned potential PET-MAD and D3(BJ), 2 runs (159 to 166 atoms): 874 to 1,271 s each on 16 vCPUs (AMD EPYC).", "first guesses at the step's saddles with the learned potential PET-MAD and D3(BJ), 2 runs (159 to 166 atoms): 1,169 to 1,760 s each on 16 vCPUs (AMD EPYC).", "relaxations with a learned potential, and not DFT, 3 runs (149 to 159 atoms): 22 to 75 s each on one shared H100.", "checks of the proposed structures with the learned potential PET-MAD and D3(BJ), 3 runs (159 to 166 atoms): 111 to 991 s each on 8 vCPUs (AMD EPYC).", "r²SCAN+rVV10 relaxation in VASP, with the learned potential PET-MAD choosing the steps, 15 runs (120 to 159 atoms): 542 to 1,514 s each on 32 vCPUs (AMD EPYC, Intel Xeon).", "r²SCAN+rVV10 single point in VASP, after a rough start in RPBE, 18 runs (120 to 159 atoms): 284 to 1,685 s each on 32 vCPUs (AMD EPYC, Intel Xeon).", "r²SCAN+rVV10 relaxation of a molecule in VASP, with the learned potential PET-MAD choosing the steps, 4 runs (3 to 46 atoms): 92 to 4,478 s each on 8 vCPUs (AMD EPYC, Intel Xeon).", "r²SCAN+rVV10 single point of a molecule in VASP, after a rough start in RPBE, 4 runs (3 to 46 atoms): 86 to 8,019 s each on 8 vCPUs (AMD EPYC, Intel Xeon).", "relaxations with the learned potential PET-MAD and D3(BJ), 2 runs (149 to 156 atoms): 191 to 523 s each on 16 vCPUs (AMD EPYC).", "search for the step's paths with the learned potential PET-MAD and D3(BJ) (159 atoms): 12,231 s on 16 vCPUs (Intel Xeon).", "searches for saddles and their ends with a learned potential, and not DFT, 3 runs (159 atoms): 27 to 578 s each on one shared H100.", "turning groups about their bonds, with no energies: 4 s on 4 vCPUs (AMD EPYC).", "r²SCAN+rVV10 search for saddles and their ends in VASP, with the learned potential PET-MAD choosing the steps (159 atoms): 15,832 s on 32 vCPUs (AMD EPYC).", "rev-vdW-DF2 single point in VASP, after a rough start in RPBE, 6 runs (149 to 159 atoms): 800 to 1,777 s each on 16 vCPUs (AMD EPYC).", "RPBE single point in VASP, after a rough start in RPBE, 6 runs (149 to 159 atoms): 466 to 1,077 s each on 16 vCPUs (AMD EPYC, Intel Xeon).", "HSE06-D3(BJ) single point in VASP, after a rough start in RPBE, 6 runs (149 to 159 atoms): 3,233 to 6,610 s each on 32 vCPUs (AMD EPYC, Intel Xeon).", "rev-vdW-DF2 single point of a molecule in VASP, after a rough start in RPBE, 2 runs (3 to 10 atoms): 31 to 66 s each on 8 vCPUs (AMD EPYC).", "RPBE single point of a molecule in VASP, after a rough start in RPBE, 2 runs (3 to 10 atoms): 17 to 33 s each on 8 vCPUs (AMD EPYC).", "HSE06-D3(BJ) single point of a molecule in VASP, after a rough start in RPBE, 2 runs (3 to 10 atoms): 25 to 47 s each on 8 vCPUs (AMD EPYC).", "r²SCAN+rVV10 force constants by finite differences in VASP, 5 runs (149 to 159 atoms): 5,782 to 16,847 s each on 32 vCPUs (AMD EPYC, Intel Xeon).", "r²SCAN+rVV10 force constants by finite differences in VASP, 2 runs (3 to 10 atoms): 363 to 1,930 s each on 8 vCPUs (AMD EPYC)."]}